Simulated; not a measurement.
{"formula": "C15H12Br2O3", "space_group": "P-1", "property": "electric field gradients and quadrupole couplings", "method": {"name": "r²SCAN+rVV10", "program": "dft", "known_error": "In our tests on 74 crystals, 83 quadrupole couplings of various elements lay typically 10% from the measured ones, and within 25% four times in five, though small ones can be far off."}, "notes": ["The gradients are for atoms at rest. Vzz is the tensor's principal value of largest size. A coupling is the size of eQVzz/h, for the isotope's tabulated quadrupole moment Q (Stone, IAEA, INDC(NDS)-0833, 2021). A site's number counts its element's sites in the structure's order.", "Our tests had no ²H. Where water or a CH₃, NH₃ or NH₄ group turns, a measured coupling is an average, and can be far smaller.", "The remaining notes are on the crystal's structure and ground state.", "In a crystal of molecules, the gap in r²SCAN+rVV10 was typically 35 to 45% narrower than by G₀W₀ in our tests."], "caution": "Some of these results are doubtful; see the notes after them.", "values": {"sites": {"C1": {"Vzz_1e21_V_per_m2": 3.05, "asymmetry": 0.87}, "C2": {"Vzz_1e21_V_per_m2": 3.0, "asymmetry": 0.22}, "C3": {"Vzz_1e21_V_per_m2": 3.48, "asymmetry": 0.12}, "C4": {"Vzz_1e21_V_per_m2": -3.07, "asymmetry": 0.06}, "C5": {"Vzz_1e21_V_per_m2": 2.01, "asymmetry": 0.44}, "C6": {"Vzz_1e21_V_per_m2": 1.8, "asymmetry": 0.42}, "C7": {"Vzz_1e21_V_per_m2": 4.94, "asymmetry": 0.11}, "C8": {"Vzz_1e21_V_per_m2": 4.43, "asymmetry": 0.14}, "C9": {"Vzz_1e21_V_per_m2": 1.83, "asymmetry": 0.43}, "C10": {"Vzz_1e21_V_per_m2": -3.11, "asymmetry": 0.07}, "C11": {"Vzz_1e21_V_per_m2": 4.89, "asymmetry": 0.12}, "C12": {"Vzz_1e21_V_per_m2": 1.71, "asymmetry": 0.43}, "C13": {"Vzz_1e21_V_per_m2": 3.19, "asymmetry": 0.02}, "C14": {"Vzz_1e21_V_per_m2": 3.03, "asymmetry": 0.21}, "C15": {"Vzz_1e21_V_per_m2": 3.01, "asymmetry": 0.9}, "H1": {"Vzz_1e21_V_per_m2": 2.79, "asymmetry": 0.05, "isotope": "2H", "quadrupole_coupling_size_MHz": 0.193, "highest_NQR_line_MHz": 0.147}, "H2": {"Vzz_1e21_V_per_m2": 2.69, "asymmetry": 0.09, "isotope": "2H", "quadrupole_coupling_size_MHz": 0.186, "highest_NQR_line_MHz": 0.144}, "H3": {"Vzz_1e21_V_per_m2": 2.77, "asymmetry": 0.05, "isotope": "2H", "quadrupole_coupling_size_MHz": 0.191, "highest_NQR_line_MHz": 0.146}, "H4": {"Vzz_1e21_V_per_m2": 2.87, "asymmetry": 0.09, "isotope": "2H", "quadrupole_coupling_size_MHz": 0.198, "highest_NQR_line_MHz": 0.153}, "H5": {"Vzz_1e21_V_per_m2": 2.66, "asymmetry": 0.1, "isotope": "2H", "quadrupole_coupling_size_MHz": 0.184, "highest_NQR_line_MHz": 0.142}, "H6": {"Vzz_1e21_V_per_m2": 2.65, "asymmetry": 0.08, "isotope": "2H", "quadrupole_coupling_size_MHz": 0.183, "highest_NQR_line_MHz": 0.141}, "H7": {"Vzz_1e21_V_per_m2": 2.71, "asymmetry": 0.09, "isotope": "2H", "quadrupole_coupling_size_MHz": 0.187, "highest_NQR_line_MHz": 0.145}, "H8": {"Vzz_1e21_V_per_m2": 2.72, "asymmetry": 0.1, "isotope": "2H", "quadrupole_coupling_size_MHz": 0.188, "highest_NQR_line_MHz": 0.146}, "H9": {"Vzz_1e21_V_per_m2": 3.0, "asymmetry": 0.09, "isotope": "2H", "quadrupole_coupling_size_MHz": 0.207, "highest_NQR_line_MHz": 0.16}, "H10": {"Vzz_1e21_V_per_m2": 2.83, "asymmetry": 0.05, "isotope": "2H", "quadrupole_coupling_size_MHz": 0.196, "highest_NQR_line_MHz": 0.149}, "H11": {"Vzz_1e21_V_per_m2": 2.88, "asymmetry": 0.07, "isotope": "2H", "quadrupole_coupling_size_MHz": 0.199, "highest_NQR_line_MHz": 0.153}, "H12": {"Vzz_1e21_V_per_m2": 2.66, "asymmetry": 0.09, "isotope": "2H", "quadrupole_coupling_size_MHz": 0.184, "highest_NQR_line_MHz": 0.142}, "O1": {"Vzz_1e21_V_per_m2": 17.1, "asymmetry": 0.61, "isotope": "17O", "quadrupole_coupling_size_MHz": 10.6, "highest_NQR_line_MHz": 2.99}, "O2": {"Vzz_1e21_V_per_m2": -17.3, "asymmetry": 0.15, "isotope": "17O", "quadrupole_coupling_size_MHz": 10.7, "highest_NQR_line_MHz": 3.2}, "O3": {"Vzz_1e21_V_per_m2": 16.8, "asymmetry": 0.58, "isotope": "17O", "quadrupole_coupling_size_MHz": 10.4, "highest_NQR_line_MHz": 2.95}, "Br1": {"Vzz_1e21_V_per_m2": 76.1, "asymmetry": 0.13, "Vzz_axis": "towards a neighbouring C", "isotope": "79Br", "quadrupole_coupling_size_MHz": 568, "highest_NQR_line_MHz": 285}, "Br2": {"Vzz_1e21_V_per_m2": 76.1, "asymmetry": 0.15, "Vzz_axis": "towards a neighbouring C", "isotope": "79Br", "quadrupole_coupling_size_MHz": 568, "highest_NQR_line_MHz": 285}}}, "structure": {"cell": {"a": 7.003, "b": 9.941, "c": 10.578, "alpha": 84.81, "beta": 82.04, "gamma": 70.24}, "sites": [["C", "2i", 0.0706, 0.3641, 0.3375], ["C", "2i", 0.0834, 0.2365, 0.4044], ["C", "2i", 0.182, 0.1285, 0.7892], ["C", "2i", 0.1823, 0.4493, 0.3656], ["C", "2i", 0.1915, 0.0983, 0.9191], ["C", "2i", 0.2065, 0.1901, 0.5041], ["C", "2i", 0.2163, 0.0271, 0.1792], ["C", "2i", 0.2335, 0.0454, 0.5646], ["C", "2i", 0.2588, 0.0198, 0.7021], ["C", "2i", 0.2842, 0.958, 0.965], ["C", "2i", 0.2984, 0.6477, 0.311], ["C", "2i", 0.3006, 0.4041, 0.4672], ["C", "2i", 0.3113, 0.2768, 0.536], ["C", "2i", 0.3497, 0.8787, 0.7479], ["C", "2i", 0.3644, 0.8495, 0.8765], ["H", "2i", -0.0048, 0.1721, 0.3831], ["H", "2i", 0.0518, 0.0737, 0.1757], ["H", "2i", 0.1085, 0.238, 0.7565], ["H", "2i", 0.1279, 0.1842, 0.9846], ["H", "2i", 0.2478, 0.9743, 0.2724], ["H", "2i", 0.2573, 0.696, 0.4041], ["H", "2i", 0.2861, 0.111, 0.161], ["H", "2i", 0.2763, 0.7305, 0.2348], ["H", "2i", 0.3825, 0.47, 0.4933], ["H", "2i", 0.4091, 0.7938, 0.6811], ["H", "2i", 0.4083, 0.2421, 0.6122], ["H", "2i", 0.4577, 0.5777, 0.3008], ["O", "2i", 0.1671, 0.5694, 0.2932], ["O", "2i", 0.2347, 0.9477, 0.5005], ["O", "2i", 0.3041, 0.9187, 0.0881], ["Br", "2i", 0.1006, 0.5731, 0.7951], ["Br", "2i", 0.5013, 0.6608, 0.9373]], "relaxed_in": "r²SCAN+rVV10", "starting_structure": "a measured one from the Crystallography Open Database"}, "ground_state": {"method": "r²SCAN+rVV10", "program": "dft", "energy_above_hull_meV_per_atom": 256, "magnetic_order": "none"}, "notes_on_the_results": {"notes": ["By Löwdin's projections, Br1's p orbital along the axis of Vzz holds 1.19 electrons, and the two across it 1.94 each on average; Br2's p orbital along the axis of Vzz holds 1.19 electrons, and the two across it 1.94 each on average. These counts move charge from anions to cations, so they compare only between sites with like neighbours, and to about 0.03 electron. In our tests such counts followed large changes of a gradient, but not always those of about 10%.", "Where the asymmetry is near 1, Vzz's sign and axis say little."]}, "run_times": {"this_property": ["r²SCAN+rVV10 single point with electric field gradients (64 atoms, 60 k-points): 25 s on 16 vCPUs (AMD EPYC).", "r²SCAN+rVV10 single point (64 atoms, 60 k-points): 40 s on 16 vCPUs (AMD EPYC).", "Together these used 17 vCPU-minutes."]}}